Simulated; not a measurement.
{"material": "amorphous Si₀.₈Ta₀.₂O₁.₈N₀.₂ on 4H-SiC", "family": "amorphous insulators on GaN and silicon carbide", "design": {"channel": "4H-SiC", "host": "Si", "guest": "Ta", "share": 0.2, "nitrogen": 0.1}, "what": "one periodic stack of amorphous Si₀.₈Ta₀.₂O₁.₈N₀.₂ and 4H-SiC(0001), with two interfaces", "formula": "Ta7C120H24N9O72Si148", "method": "Quenched from the melt with the learned potential PET-MAD, and partly relaxed in r²SCAN with the channel's inner planes held. The barriers use this stack's line-up, HSE06 edges for the channel, and dielectric-dependent PBE0 edges for the vibrating glass. The channel is two mirrored halves, whose backs are capped with hydrogen and face each other across a gap.", "check_against_measurements": {"summary": "Barriers for holes were compared with 18 photoemission values from three groups, mostly of simple oxides on GaN. A change of insulator within one group's values was 0.63 eV off, against 1.03 eV for predicting no change, but among the metal oxides alone it was hardly better than predicting no change. Barriers for electrons failed the same check (1.6 eV off, no better than no change), and oxynitrides, the interface's own dipole and the other properties are unchecked.", "properties": {"barrier for holes": {"bar": "missed, with an error in a change of 0.63 eV, where 0.5 was allowed and predicting no change gives 1.03", "least_change_taken_as_resolved": "0.65 eV"}}, "failed": {"barrier for electrons": "an error in a change of 1.63 eV, against a bar of 0.50 and 1.60 for predicting no change"}}, "known_limit": "Against 12 measured cases on GaN and SiC, ten of this method's conduction edges were within about 0.8 eV, as often high as low. MgO's was about 3 eV too low, and that of an oxide of Al and Ti 1.5 eV too high. So a change in the barrier for electrons between insulators was no better than predicting none.", "caveats": ["By our own rule, a cell is partly crystallised if its cations' strongest Bragg peak is over half a perfect crystal's. Glassy ones have 0.15 to 0.4 of it, and some lie between.", "The hybrid's gaps of these glasses can miss those of real films by about 2 eV either way. Silica's is 9.9 eV against a measured 8.9 (Afanas'ev and Stesmans, 2000), and MgO's barriers on GaN are 2.3 eV for holes and 0.1 for electrons, against a measured 1.2 and 2.8 (Supardan and colleagues, 2019)."], "against_photoemission": "This very pair wasn't compared. In the check's SiO₂ on 4H-SiC, the insulator's conduction edge over the channel's valence edge is 0.13 eV above one group's measured value, and the barrier for holes is 0.88 eV above one group's measured value. Nitrogen moves the valence edge, and this design may miss by another amount.", "quench_ps": 13.8, "partly_crystallised": false, "strongest_bragg_peak_of_the_cations": 0.297, "barriers_ev": {"electrons": 1.991, "holes": 2.287}, "r2scan_gap_at_one_k_point_ev": 1.73, "largest_force_left_ev_angstrom": 0.075, "structure_from_learned_potential": {"lattice_angstrom": [[9.228, 5.328, 0.0], [-9.228, 5.328, 0.0], [0.0, 0.0, 46.791]], "sites_fractional": [["Si", 0.9974, 0.4962, 0.5845], ["Si", 0.1613, 0.8292, 0.5825], ["Si", 0.9969, 0.9923, 0.5864], ["Si", 0.1606, 0.331, 0.5862], ["Si", 0.3298, 0.6662, 0.5853], ["Si", 0.328, 0.1593, 0.587], ["Si", 0.5022, 0.5001, 0.5859], ["Si", 0.6679, 0.836, 0.5856], ["Si", 0.493, 0.992, 0.5864], ["Si", 0.6622, 0.332, 0.5862], ["Si", 0.8329, 0.6657, 0.5831], ["Si", 0.8332, 0.1671, 0.5838], ["C", 0.1634, 0.663, 0.5713], ["C", 0.3311, 0.9974, 0.5721], ["C", 0.1634, 0.1635, 0.5741], ["C", 0.332, 0.498, 0.574], ["C", 0.4986, 0.831, 0.5721], ["C", 0.4946, 0.329, 0.5729], ["C", 0.6655, 0.6672, 0.5721], ["C", 0.8347, 0.9999, 0.5723], ["C", 0.661, 0.163, 0.5737], ["C", 0.8297, 0.4961, 0.572], ["C", 0.997, 0.8319, 0.5698], ["C", 0.9992, 0.3326, 0.5703], ["Si", 0.166, 0.6657, 0.5313], ["Si", 0.3335, 0.0002, 0.5317], ["Si", 0.1659, 0.166, 0.5325], ["Si", 0.333, 0.4996, 0.5324], ["Si", 0.4999, 0.8331, 0.5318], ["Si", 0.4987, 0.3322, 0.5322], ["Si", 0.6662, 0.667, 0.5317], ["Si", 0.8341, 0.9999, 0.5318], ["Si", 0.6651, 0.166, 0.5323], ["Si", 0.8326, 0.4989, 0.5316], ["Si", 0.9993, 0.8335, 0.5307], ["Si", 0.0002, 0.3333, 0.5311], ["C", 0.1667, 0.5, 0.5185], ["C", 0.3333, 0.8333, 0.5185], ["C", 0.1667, 1.0, 0.5185], ["C", 0.3333, 0.3333, 0.5185], ["C", 0.5, 0.6667, 0.5185], ["C", 0.5, 0.1667, 0.5185], ["C", 0.6667, 0.5, 0.5185], ["C", 0.8333, 0.8333, 0.5185], ["C", 0.6667, 1.0, 0.5185], ["C", 0.8333, 0.3333, 0.5185], ["C", 0.0, 0.6667, 0.5185], ["C", 0.0, 0.1667, 0.5185], ["Si", 0.1667, 0.5, 0.4781], ["Si", 0.3333, 0.8333, 0.4781], ["Si", 0.1667, 1.0, 0.4781], ["Si", 0.3333, 0.3333, 0.4781], ["Si", 0.5, 0.6667, 0.4781], ["Si", 0.5, 0.1667, 0.4781], ["Si", 0.6667, 0.5, 0.4781], ["Si", 0.8333, 0.8333, 0.4781], ["Si", 0.6667, 1.0, 0.4781], ["Si", 0.8333, 0.3333, 0.4781], ["Si", 0.0, 0.6667, 0.4781], ["Si", 0.0, 0.1667, 0.4781], ["C", 0.1667, 0.6667, 0.4646], ["C", 0.3333, 0.0, 0.4646], ["C", 0.1667, 0.1667, 0.4646], ["C", 0.3333, 0.5, 0.4646], ["C", 0.5, 0.8333, 0.4646], ["C", 0.5, 0.3333, 0.4646], ["C", 0.6667, 0.6667, 0.4646], ["C", 0.8333, 0.0, 0.4646], ["C", 0.6667, 0.1667, 0.4646], ["C", 0.8333, 0.5, 0.4646], ["C", 0.0, 0.8333, 0.4646], ["C", 0.0, 0.3333, 0.4646], ["Si", 0.1667, 0.6667, 0.4242], ["Si", 0.3333, 0.0, 0.4242], ["Si", 0.1667, 0.1667, 0.4242], ["Si", 0.3333, 0.5, 0.4242], ["Si", 0.5, 0.8333, 0.4242], ["Si", 0.5, 0.3333, 0.4242], ["Si", 0.6667, 0.6667, 0.4242], ["Si", 0.8333, 0.0, 0.4242], ["Si", 0.6667, 0.1667, 0.4242], ["Si", 0.8333, 0.5, 0.4242], ["Si", 0.0, 0.8333, 0.4242], ["Si", 0.0, 0.3333, 0.4242], ["C", 1.0, 0.5, 0.4109], ["C", 0.1667, 0.8333, 0.4109], ["C", 0.0, 0.0, 0.4109], ["C", 0.1667, 0.3333, 0.4109], ["C", 0.3333, 0.6667, 0.4109], ["C", 0.3333, 0.1667, 0.4109], ["C", 0.5, 0.5, 0.4109], ["C", 0.6667, 0.8333, 0.4109], ["C", 0.5, 1.0, 0.4109], ["C", 0.6667, 0.3333, 0.4109], ["C", 0.8333, 0.6667, 0.4109], ["C", 0.8333, 0.1667, 0.4109], ["Si", 1.0, 0.5, 0.3704], ["Si", 0.1667, 0.8333, 0.3704], ["Si", 0.0, 0.0, 0.3704], ["Si", 0.1667, 0.3333, 0.3704], ["Si", 0.3333, 0.6667, 0.3704], ["Si", 0.3333, 0.1667, 0.3704], ["Si", 0.5, 0.5, 0.3704], ["Si", 0.6667, 0.8333, 0.3704], ["Si", 0.5, 1.0, 0.3704], ["Si", 0.6667, 0.3333, 0.3704], ["Si", 0.8333, 0.6667, 0.3704], ["Si", 0.8333, 0.1667, 0.3704], ["C", 0.1667, 0.6667, 0.357], ["C", 0.3333, 0.0, 0.357], ["C", 0.1667, 0.1667, 0.357], ["C", 0.3333, 0.5, 0.357], ["C", 0.5, 0.8333, 0.357], ["C", 0.5, 0.3333, 0.357], ["C", 0.6667, 0.6667, 0.357], ["C", 0.8333, 0.0, 0.357], ["C", 0.6667, 0.1667, 0.357], ["C", 0.8333, 0.5, 0.357], ["C", 0.0, 0.8333, 0.357], ["C", 0.0, 0.3333, 0.357], ["H", 0.1667, 0.6667, 0.3341], ["H", 0.3333, 0.0, 0.3341], ["H", 0.1667, 0.1667, 0.3341], ["H", 0.3333, 0.5, 0.3341], ["H", 0.5, 0.8333, 0.3341], ["H", 0.5, 0.3333, 0.3341], ["H", 0.6667, 0.6667, 0.3341], ["H", 0.8333, 0.0, 0.3341], ["H", 0.6667, 0.1667, 0.3341], ["H", 0.8333, 0.5, 0.3341], ["H", 0.0, 0.8333, 0.3341], ["H", 0.0, 0.3333, 0.3341], ["Si", 0.0007, 0.5059, 0.9992], ["Si", 0.1733, 0.8381, 0.9978], ["Si", 0.0039, 0.0087, 0.0002], ["Si", 0.1668, 0.3396, 0.0017], ["Si", 0.3357, 0.672, 0.0008], ["Si", 0.3328, 0.1746, 0.0017], ["Si", 0.5005, 0.5149, 0.9974], ["Si", 0.6663, 0.8444, 0.0021], ["Si", 0.4956, 0.0102, 0.9984], ["Si", 0.6664, 0.3452, 0.9994], ["Si", 0.8331, 0.6724, 0.9989], ["Si", 0.8338, 0.1736, 0.0001], ["C", 0.168, 0.6715, 0.0128], ["C", 0.3317, 0.0059, 0.0135], ["C", 0.1665, 0.1725, 0.0153], ["C", 0.3347, 0.5057, 0.0136], ["C", 0.4986, 0.8434, 0.0138], ["C", 0.5005, 0.3446, 0.0124], ["C", 0.6679, 0.6757, 0.0132], ["C", 0.8361, 0.0076, 0.0132], ["C", 0.665, 0.1738, 0.0121], ["C", 0.8343, 0.5076, 0.0136], ["C", 0.0032, 0.8382, 0.0109], ["C", 0.9997, 0.3386, 0.0137], ["Si", 0.1667, 0.6675, 0.0534], ["Si", 0.333, 0.0004, 0.0537], ["Si", 0.1665, 0.1674, 0.0546], ["Si", 0.3342, 0.5008, 0.0539], ["Si", 0.4994, 0.8355, 0.0539], ["Si", 0.5005, 0.3362, 0.0533], ["Si", 0.6666, 0.6675, 0.0536], ["Si", 0.8342, 0.0016, 0.0539], ["Si", 0.666, 0.1679, 0.0532], ["Si", 0.8335, 0.5013, 0.0536], ["Si", 0.0008, 0.8337, 0.0529], ["Si", 0.9997, 0.3342, 0.0539], ["C", 0.1667, 0.5, 0.0671], ["C", 0.3333, 0.8333, 0.0671], ["C", 0.1667, 1.0, 0.0671], ["C", 0.3333, 0.3333, 0.0671], ["C", 0.5, 0.6667, 0.0671], ["C", 0.5, 0.1667, 0.0671], ["C", 0.6667, 0.5, 0.0671], ["C", 0.8333, 0.8333, 0.0671], ["C", 0.6667, 1.0, 0.0671], ["C", 0.8333, 0.3333, 0.0671], ["C", 0.0, 0.6667, 0.0671], ["C", 0.0, 0.1667, 0.0671], ["Si", 0.1667, 0.5, 0.1076], ["Si", 0.3333, 0.8333, 0.1076], ["Si", 0.1667, 1.0, 0.1076], ["Si", 0.3333, 0.3333, 0.1076], ["Si", 0.5, 0.6667, 0.1076], ["Si", 0.5, 0.1667, 0.1076], ["Si", 0.6667, 0.5, 0.1076], ["Si", 0.8333, 0.8333, 0.1076], ["Si", 0.6667, 1.0, 0.1076], ["Si", 0.8333, 0.3333, 0.1076], ["Si", 0.0, 0.6667, 0.1076], ["Si", 0.0, 0.1667, 0.1076], ["C", 0.1667, 0.6667, 0.1211], ["C", 0.3333, 0.0, 0.1211], ["C", 0.1667, 0.1667, 0.1211], ["C", 0.3333, 0.5, 0.1211], ["C", 0.5, 0.8333, 0.1211], ["C", 0.5, 0.3333, 0.1211], ["C", 0.6667, 0.6667, 0.1211], ["C", 0.8333, 0.0, 0.1211], ["C", 0.6667, 0.1667, 0.1211], ["C", 0.8333, 0.5, 0.1211], ["C", 0.0, 0.8333, 0.1211], ["C", 0.0, 0.3333, 0.1211], ["Si", 0.1667, 0.6667, 0.1614], ["Si", 0.3333, 0.0, 0.1614], ["Si", 0.1667, 0.1667, 0.1614], ["Si", 0.3333, 0.5, 0.1614], ["Si", 0.5, 0.8333, 0.1614], ["Si", 0.5, 0.3333, 0.1614], ["Si", 0.6667, 0.6667, 0.1614], ["Si", 0.8333, 0.0, 0.1614], ["Si", 0.6667, 0.1667, 0.1614], ["Si", 0.8333, 0.5, 0.1614], ["Si", 0.0, 0.8333, 0.1614], ["Si", 0.0, 0.3333, 0.1614], ["C", 1.0, 0.5, 0.1748], ["C", 0.1667, 0.8333, 0.1748], ["C", 0.0, 0.0, 0.1748], ["C", 0.1667, 0.3333, 0.1748], ["C", 0.3333, 0.6667, 0.1748], ["C", 0.3333, 0.1667, 0.1748], ["C", 0.5, 0.5, 0.1748], ["C", 0.6667, 0.8333, 0.1748], ["C", 0.5, 1.0, 0.1748], ["C", 0.6667, 0.3333, 0.1748], ["C", 0.8333, 0.6667, 0.1748], ["C", 0.8333, 0.1667, 0.1748], ["Si", 1.0, 0.5, 0.2152], ["Si", 0.1667, 0.8333, 0.2152], ["Si", 0.0, 0.0, 0.2152], ["Si", 0.1667, 0.3333, 0.2152], ["Si", 0.3333, 0.6667, 0.2152], ["Si", 0.3333, 0.1667, 0.2152], ["Si", 0.5, 0.5, 0.2152], ["Si", 0.6667, 0.8333, 0.2152], ["Si", 0.5, 1.0, 0.2152], ["Si", 0.6667, 0.3333, 0.2152], ["Si", 0.8333, 0.6667, 0.2152], ["Si", 0.8333, 0.1667, 0.2152], ["C", 0.1667, 0.6667, 0.2287], ["C", 0.3333, 0.0, 0.2287], ["C", 0.1667, 0.1667, 0.2287], ["C", 0.3333, 0.5, 0.2287], ["C", 0.5, 0.8333, 0.2287], ["C", 0.5, 0.3333, 0.2287], ["C", 0.6667, 0.6667, 0.2287], ["C", 0.8333, 0.0, 0.2287], ["C", 0.6667, 0.1667, 0.2287], ["C", 0.8333, 0.5, 0.2287], ["C", 0.0, 0.8333, 0.2287], ["C", 0.0, 0.3333, 0.2287], ["H", 0.1667, 0.6667, 0.2516], ["H", 0.3333, 0.0, 0.2516], ["H", 0.1667, 0.1667, 0.2516], ["H", 0.3333, 0.5, 0.2516], ["H", 0.5, 0.8333, 0.2516], ["H", 0.5, 0.3333, 0.2516], ["H", 0.6667, 0.6667, 0.2516], ["H", 0.8333, 0.0, 0.2516], ["H", 0.6667, 0.1667, 0.2516], ["H", 0.8333, 0.5, 0.2516], ["H", 0.0, 0.8333, 0.2516], ["H", 0.0, 0.3333, 0.2516], ["Si", 0.3382, 0.9204, 0.9405], ["Ta", 0.1245, 0.1882, 0.723], ["O", 0.6564, 0.8629, 0.9671], ["Si", 0.8402, 0.1761, 0.6865], ["O", 0.9365, 0.1322, 0.706], ["O", 0.2022, 0.1185, 0.8192], ["O", 0.018, 0.775, 0.6647], ["O", 0.4173, 0.8362, 0.9247], ["O", 0.5491, 0.9353, 0.716], ["O", 0.5118, 0.332, 0.781], ["O", 0.277, 0.826, 0.6627], ["N", 0.5939, 0.6968, 0.8162], ["O", 0.8903, 0.7687, 0.7126], ["O", 0.3172, 0.1378, 0.6224], ["O", 0.4471, 0.7636, 0.8556], ["O", 0.1925, 0.137, 0.6849], ["Si", 0.1805, 0.0646, 0.9015], ["O", 0.7, 0.4724, 0.7203], ["O", 0.0345, 0.2404, 0.7566], ["O", 0.8123, 0.351, 0.7567], ["Si", 0.549, 0.0846, 0.7107], ["O", 0.3731, 0.7469, 0.8025], ["O", 0.0462, 0.8464, 0.8113], ["O", 0.3144, 0.1771, 0.9669], ["Ta", 0.8327, 0.3445, 0.9466], ["O", 0.3068, 0.2431, 0.7415], ["O", 0.2004, 0.8377, 0.9629], ["O", 0.581, 0.5994, 0.8683], ["O", 0.6003, 0.9838, 0.8254], ["N", 0.9807, 0.7148, 0.7601], ["Si", 0.701, 0.562, 0.8824], ["O", 0.5855, 0.6877, 0.7145], ["Si", 0.2616, 0.2374, 0.8441], ["O", 0.9962, 0.9578, 0.6215], ["Si", 0.5074, 0.7746, 0.7273], ["N", 0.9911, 0.494, 0.963], ["N", 0.6718, 0.3686, 0.962], ["O", 0.7432, 0.7834, 0.6683], ["O", 0.0268, 0.0371, 0.9654], ["O", 0.721, 0.5347, 0.6646], ["Si", 0.3916, 0.8182, 0.6416], ["O", 0.8486, 0.3694, 0.9068], ["O", 0.1139, 0.5283, 0.745], ["O", 0.1928, 0.1949, 0.9213], ["O", 0.1589, 0.8406, 0.7127], ["Ta", 0.5525, 0.4906, 0.8059], ["O", 0.6626, 0.5077, 0.9151], ["Si", 0.2258, 0.9807, 0.8107], ["O", 0.002, 0.9742, 0.8961], ["Ta", 0.9934, 0.3777, 0.768], ["O", 0.3627, 0.673, 0.9666], ["N", 0.7257, 0.2218, 0.7038], ["O", 0.6808, 0.8577, 0.6198], ["O", 0.0625, 0.999, 0.7375], ["Ta", 0.5249, 0.7408, 0.9408], ["O", 0.4251, 0.3688, 0.8344], ["O", 0.2994, 0.0417, 0.7778], ["Si", 0.1743, 0.185, 0.9549], ["Ta", 0.3369, 0.1419, 0.6634], ["Si", 0.0186, 0.3186, 0.8364], ["O", 0.6532, 0.345, 0.6214], ["O", 0.9955, 0.4765, 0.6195], ["Ta", 0.7178, 0.6403, 0.698], ["O", 0.4692, 0.9656, 0.6214], ["O", 0.8144, 0.6587, 0.9637], ["N", 0.5253, 0.5491, 0.9598], ["N", 0.5268, 0.1805, 0.7377], ["O", 0.8499, 0.1888, 0.6181], ["O", 0.1611, 0.3142, 0.8464], ["O", 0.8435, 0.7208, 0.8813], ["O", 0.1865, 0.39, 0.7083], ["O", 0.2687, 0.9877, 0.9163], ["Si", 0.6773, 0.8738, 0.6545], ["O", 0.049, 0.4098, 0.8063], ["Si", 0.7351, 0.0515, 0.8476], ["O", 0.2629, 0.1542, 0.8729], ["O", 0.3229, 0.68, 0.6199], ["Si", 0.6995, 0.3257, 0.73], ["Si", 0.4217, 0.8629, 0.83], ["O", 0.8508, 0.676, 0.618], ["Si", 0.6038, 0.4387, 0.6414], ["N", 0.3196, 0.9358, 0.8315], ["Si", 0.9865, 0.3296, 0.633], ["Si", 0.1871, 0.5389, 0.7133], ["Si", 0.5884, 0.7416, 0.8512], ["Si", 0.6652, 0.5215, 0.9495], ["O", 0.1334, 0.3302, 0.6211], ["O", 0.5445, 0.7904, 0.7608], ["O", 0.6953, 0.8042, 0.915], ["Si", 0.8289, 0.8626, 0.8903], ["O", 0.7273, 0.4399, 0.8659], ["O", 0.7745, 0.5907, 0.8036], ["O", 0.1696, 0.3256, 0.9667], ["O", 0.7468, 0.0386, 0.6655], ["O", 0.8875, 0.155, 0.8305], ["O", 0.1404, 0.8221, 0.6169], ["Si", 0.807, 0.344, 0.8735], ["Si", 0.4038, 0.1921, 0.7605], ["O", 0.5052, 0.8014, 0.6613], ["O", 0.3432, 0.6782, 0.717], ["Si", 0.0317, 0.8337, 0.7343], ["O", 0.4743, 0.0201, 0.9633], ["N", 0.7431, 0.9053, 0.8629], ["Si", 0.1365, 0.7519, 0.6834], ["O", 0.8265, 0.181, 0.9648], ["O", 0.5291, 0.5066, 0.6207], ["O", 0.955, 0.3119, 0.6663], ["O", 0.9604, 0.4024, 0.8566], ["O", 0.4434, 0.0753, 0.6837], ["Si", 0.9961, 0.8087, 0.6323], ["O", 0.468, 0.3357, 0.6631], ["Si", 0.4824, 0.698, 0.7902], ["O", 0.7158, 0.1697, 0.8675], ["O", 0.4294, 0.527, 0.7808], ["O", 0.1016, 0.5877, 0.6904], ["Si", 0.9295, 0.7174, 0.7922]]}, "structure_after_r2scan": {"lattice_angstrom": [[9.228, 5.328, 0.0], [-9.228, 5.328, 0.0], [0.0, 0.0, 46.791]], "sites_fractional": [["Si", 0.9983, 0.494, 0.5848], ["Si", 0.1624, 0.8268, 0.5826], ["Si", 0.9979, 0.989, 0.5871], ["Si", 0.1621, 0.3287, 0.5864], ["Si", 0.331, 0.6645, 0.5855], ["Si", 0.3301, 0.1568, 0.587], ["Si", 0.5029, 0.4962, 0.5865], ["Si", 0.6682, 0.8325, 0.5858], ["Si", 0.4951, 0.9908, 0.5862], ["Si", 0.6635, 0.329, 0.5858], ["Si", 0.8334, 0.6627, 0.5834], ["Si", 0.834, 0.1646, 0.5842], ["C", 0.1645, 0.6608, 0.5714], ["C", 0.3322, 0.9949, 0.572], ["C", 0.1645, 0.1611, 0.5745], ["C", 0.3334, 0.4963, 0.5744], ["C", 0.4998, 0.829, 0.5722], ["C", 0.4958, 0.3268, 0.5728], ["C", 0.6657, 0.6641, 0.5724], ["C", 0.8352, 0.9972, 0.5728], ["C", 0.6626, 0.1609, 0.5734], ["C", 0.831, 0.4941, 0.572], ["C", 0.9978, 0.8294, 0.57], ["C", 0.9999, 0.3303, 0.5705], ["Si", 0.1661, 0.6652, 0.5314], ["Si", 0.3336, 0.9996, 0.5318], ["Si", 0.1659, 0.1654, 0.5327], ["Si", 0.3334, 0.4993, 0.5326], ["Si", 0.5, 0.8327, 0.5319], ["Si", 0.4987, 0.3319, 0.5322], ["Si", 0.6662, 0.6664, 0.5319], ["Si", 0.8344, 0.9995, 0.5321], ["Si", 0.6654, 0.1655, 0.5323], ["Si", 0.833, 0.4987, 0.5317], ["Si", 0.9994, 0.8332, 0.5309], ["Si", 0.0003, 0.333, 0.5312], ["C", 0.1667, 0.5, 0.5185], ["C", 0.3333, 0.8333, 0.5185], ["C", 0.1667, 1.0, 0.5185], ["C", 0.3333, 0.3333, 0.5185], ["C", 0.5, 0.6667, 0.5185], ["C", 0.5, 0.1667, 0.5185], ["C", 0.6667, 0.5, 0.5185], ["C", 0.8333, 0.8333, 0.5185], ["C", 0.6667, 1.0, 0.5185], ["C", 0.8333, 0.3333, 0.5185], ["C", 0.0, 0.6667, 0.5185], ["C", 0.0, 0.1667, 0.5185], ["Si", 0.1667, 0.5, 0.4781], ["Si", 0.3333, 0.8333, 0.4781], ["Si", 0.1667, 1.0, 0.4781], ["Si", 0.3333, 0.3333, 0.4781], ["Si", 0.5, 0.6667, 0.4781], ["Si", 0.5, 0.1667, 0.4781], ["Si", 0.6667, 0.5, 0.4781], ["Si", 0.8333, 0.8333, 0.4781], ["Si", 0.6667, 1.0, 0.4781], ["Si", 0.8333, 0.3333, 0.4781], ["Si", 0.0, 0.6667, 0.4781], ["Si", 0.0, 0.1667, 0.4781], ["C", 0.1667, 0.6667, 0.4646], ["C", 0.3333, 0.0, 0.4646], ["C", 0.1667, 0.1667, 0.4646], ["C", 0.3333, 0.5, 0.4646], ["C", 0.5, 0.8333, 0.4646], ["C", 0.5, 0.3333, 0.4646], ["C", 0.6667, 0.6667, 0.4646], ["C", 0.8333, 0.0, 0.4646], ["C", 0.6667, 0.1667, 0.4646], ["C", 0.8333, 0.5, 0.4646], ["C", 0.0, 0.8333, 0.4646], ["C", 0.0, 0.3333, 0.4646], ["Si", 0.1667, 0.6667, 0.4242], ["Si", 0.3333, 0.0, 0.4242], ["Si", 0.1667, 0.1667, 0.4242], ["Si", 0.3333, 0.5, 0.4242], ["Si", 0.5, 0.8333, 0.4242], ["Si", 0.5, 0.3333, 0.4242], ["Si", 0.6667, 0.6667, 0.4242], ["Si", 0.8333, 0.0, 0.4242], ["Si", 0.6667, 0.1667, 0.4242], ["Si", 0.8333, 0.5, 0.4242], ["Si", 0.0, 0.8333, 0.4242], ["Si", 0.0, 0.3333, 0.4242], ["C", 1.0, 0.5, 0.4109], ["C", 0.1667, 0.8333, 0.4109], ["C", 0.0, 0.0, 0.4109], ["C", 0.1667, 0.3333, 0.4109], ["C", 0.3333, 0.6667, 0.4109], ["C", 0.3333, 0.1667, 0.4109], ["C", 0.5, 0.5, 0.4109], ["C", 0.6667, 0.8333, 0.4109], ["C", 0.5, 1.0, 0.4109], ["C", 0.6667, 0.3333, 0.4109], ["C", 0.8333, 0.6667, 0.4109], ["C", 0.8333, 0.1667, 0.4109], ["Si", 1.0, 0.5, 0.3704], ["Si", 0.1667, 0.8333, 0.3704], ["Si", 0.0, 0.0, 0.3704], ["Si", 0.1667, 0.3333, 0.3704], ["Si", 0.3333, 0.6667, 0.3704], ["Si", 0.3333, 0.1667, 0.3704], ["Si", 0.5, 0.5, 0.3704], ["Si", 0.6667, 0.8333, 0.3704], ["Si", 0.5, 1.0, 0.3704], ["Si", 0.6667, 0.3333, 0.3704], ["Si", 0.8333, 0.6667, 0.3704], ["Si", 0.8333, 0.1667, 0.3704], ["C", 0.1667, 0.6667, 0.357], ["C", 0.3333, 0.0, 0.357], ["C", 0.1667, 0.1667, 0.357], ["C", 0.3333, 0.5, 0.357], ["C", 0.5, 0.8333, 0.357], ["C", 0.5, 0.3333, 0.357], ["C", 0.6667, 0.6667, 0.357], ["C", 0.8333, 0.0, 0.357], ["C", 0.6667, 0.1667, 0.357], ["C", 0.8333, 0.5, 0.357], ["C", 0.0, 0.8333, 0.357], ["C", 0.0, 0.3333, 0.357], ["H", 0.1667, 0.6667, 0.3341], ["H", 0.3333, 0.0, 0.3341], ["H", 0.1667, 0.1667, 0.3341], ["H", 0.3333, 0.5, 0.3341], ["H", 0.5, 0.8333, 0.3341], ["H", 0.5, 0.3333, 0.3341], ["H", 0.6667, 0.6667, 0.3341], ["H", 0.8333, 0.0, 0.3341], ["H", 0.6667, 0.1667, 0.3341], ["H", 0.8333, 0.5, 0.3341], ["H", 0.0, 0.8333, 0.3341], ["H", 0.0, 0.3333, 0.3341], ["Si", 0.0004, 0.5023, 0.9996], ["Si", 0.1745, 0.8349, 0.9982], ["Si", 0.0043, 0.0055, 0.0002], ["Si", 0.167, 0.3358, 0.0016], ["Si", 0.3365, 0.668, 0.0008], ["Si", 0.3331, 0.171, 0.0019], ["Si", 0.501, 0.5099, 0.9977], ["Si", 0.6667, 0.8407, 0.0022], ["Si", 0.4967, 0.0068, 0.9989], ["Si", 0.667, 0.3409, 0.0002], ["Si", 0.8333, 0.6688, 0.9992], ["Si", 0.8337, 0.1704, 0.0006], ["C", 0.1688, 0.6682, 0.0128], ["C", 0.3326, 0.0033, 0.0138], ["C", 0.1667, 0.1695, 0.0154], ["C", 0.3344, 0.5017, 0.0136], ["C", 0.4993, 0.8402, 0.0138], ["C", 0.5006, 0.3407, 0.0128], ["C", 0.6681, 0.6727, 0.0133], ["C", 0.8363, 0.0045, 0.0132], ["C", 0.6656, 0.1706, 0.0127], ["C", 0.8349, 0.505, 0.014], ["C", 0.0036, 0.8353, 0.0109], ["C", 0.0005, 0.3356, 0.0138], ["Si", 0.1668, 0.6667, 0.0534], ["Si", 0.3329, 0.9999, 0.0538], ["Si", 0.1664, 0.1669, 0.0546], ["Si", 0.334, 0.4999, 0.0538], ["Si", 0.4993, 0.8348, 0.0539], ["Si", 0.5003, 0.3354, 0.0535], ["Si", 0.6665, 0.6669, 0.0536], ["Si", 0.8343, 0.001, 0.0539], ["Si", 0.6659, 0.1672, 0.0534], ["Si", 0.8337, 0.5009, 0.0537], ["Si", 0.0009, 0.8332, 0.0529], ["Si", 1.0, 0.3337, 0.0538], ["C", 0.1667, 0.5, 0.0671], ["C", 0.3333, 0.8333, 0.0671], ["C", 0.1667, 1.0, 0.0671], ["C", 0.3333, 0.3333, 0.0671], ["C", 0.5, 0.6667, 0.0671], ["C", 0.5, 0.1667, 0.0671], ["C", 0.6667, 0.5, 0.0671], ["C", 0.8333, 0.8333, 0.0671], ["C", 0.6667, 1.0, 0.0671], ["C", 0.8333, 0.3333, 0.0671], ["C", 0.0, 0.6667, 0.0671], ["C", 0.0, 0.1667, 0.0671], ["Si", 0.1667, 0.5, 0.1076], ["Si", 0.3333, 0.8333, 0.1076], ["Si", 0.1667, 1.0, 0.1076], ["Si", 0.3333, 0.3333, 0.1076], ["Si", 0.5, 0.6667, 0.1076], ["Si", 0.5, 0.1667, 0.1076], ["Si", 0.6667, 0.5, 0.1076], ["Si", 0.8333, 0.8333, 0.1076], ["Si", 0.6667, 1.0, 0.1076], ["Si", 0.8333, 0.3333, 0.1076], ["Si", 0.0, 0.6667, 0.1076], ["Si", 0.0, 0.1667, 0.1076], ["C", 0.1667, 0.6667, 0.1211], ["C", 0.3333, 0.0, 0.1211], ["C", 0.1667, 0.1667, 0.1211], ["C", 0.3333, 0.5, 0.1211], ["C", 0.5, 0.8333, 0.1211], ["C", 0.5, 0.3333, 0.1211], ["C", 0.6667, 0.6667, 0.1211], ["C", 0.8333, 0.0, 0.1211], ["C", 0.6667, 0.1667, 0.1211], ["C", 0.8333, 0.5, 0.1211], ["C", 0.0, 0.8333, 0.1211], ["C", 0.0, 0.3333, 0.1211], ["Si", 0.1667, 0.6667, 0.1614], ["Si", 0.3333, 0.0, 0.1614], ["Si", 0.1667, 0.1667, 0.1614], ["Si", 0.3333, 0.5, 0.1614], ["Si", 0.5, 0.8333, 0.1614], ["Si", 0.5, 0.3333, 0.1614], ["Si", 0.6667, 0.6667, 0.1614], ["Si", 0.8333, 0.0, 0.1614], ["Si", 0.6667, 0.1667, 0.1614], ["Si", 0.8333, 0.5, 0.1614], ["Si", 0.0, 0.8333, 0.1614], ["Si", 0.0, 0.3333, 0.1614], ["C", 1.0, 0.5, 0.1748], ["C", 0.1667, 0.8333, 0.1748], ["C", 0.0, 0.0, 0.1748], ["C", 0.1667, 0.3333, 0.1748], ["C", 0.3333, 0.6667, 0.1748], ["C", 0.3333, 0.1667, 0.1748], ["C", 0.5, 0.5, 0.1748], ["C", 0.6667, 0.8333, 0.1748], ["C", 0.5, 1.0, 0.1748], ["C", 0.6667, 0.3333, 0.1748], ["C", 0.8333, 0.6667, 0.1748], ["C", 0.8333, 0.1667, 0.1748], ["Si", 1.0, 0.5, 0.2152], ["Si", 0.1667, 0.8333, 0.2152], ["Si", 0.0, 0.0, 0.2152], ["Si", 0.1667, 0.3333, 0.2152], ["Si", 0.3333, 0.6667, 0.2152], ["Si", 0.3333, 0.1667, 0.2152], ["Si", 0.5, 0.5, 0.2152], ["Si", 0.6667, 0.8333, 0.2152], ["Si", 0.5, 1.0, 0.2152], ["Si", 0.6667, 0.3333, 0.2152], ["Si", 0.8333, 0.6667, 0.2152], ["Si", 0.8333, 0.1667, 0.2152], ["C", 0.1667, 0.6667, 0.2287], ["C", 0.3333, 0.0, 0.2287], ["C", 0.1667, 0.1667, 0.2287], ["C", 0.3333, 0.5, 0.2287], ["C", 0.5, 0.8333, 0.2287], ["C", 0.5, 0.3333, 0.2287], ["C", 0.6667, 0.6667, 0.2287], ["C", 0.8333, 0.0, 0.2287], ["C", 0.6667, 0.1667, 0.2287], ["C", 0.8333, 0.5, 0.2287], ["C", 0.0, 0.8333, 0.2287], ["C", 0.0, 0.3333, 0.2287], ["H", 0.1667, 0.6667, 0.2516], ["H", 0.3333, 0.0, 0.2516], ["H", 0.1667, 0.1667, 0.2516], ["H", 0.3333, 0.5, 0.2516], ["H", 0.5, 0.8333, 0.2516], ["H", 0.5, 0.3333, 0.2516], ["H", 0.6667, 0.6667, 0.2516], ["H", 0.8333, 0.0, 0.2516], ["H", 0.6667, 0.1667, 0.2516], ["H", 0.8333, 0.5, 0.2516], ["H", 0.0, 0.8333, 0.2516], ["H", 0.0, 0.3333, 0.2516], ["Si", 0.3438, 0.9132, 0.9411], ["Ta", 0.1414, 0.1749, 0.7223], ["O", 0.6584, 0.8559, 0.9669], ["Si", 0.8563, 0.1655, 0.6861], ["O", 0.9599, 0.1216, 0.7031], ["O", 0.2169, 0.0951, 0.8193], ["O", 0.0175, 0.7549, 0.6645], ["O", 0.4244, 0.8304, 0.9256], ["O", 0.5662, 0.9185, 0.7168], ["O", 0.5228, 0.3065, 0.7818], ["O", 0.2844, 0.837, 0.6618], ["N", 0.6101, 0.6751, 0.8166], ["O", 0.8929, 0.7552, 0.7129], ["O", 0.3244, 0.133, 0.6222], ["O", 0.4583, 0.7388, 0.8552], ["O", 0.2144, 0.1149, 0.6856], ["Si", 0.1857, 0.0535, 0.902], ["O", 0.7112, 0.4561, 0.7205], ["O", 0.0438, 0.2205, 0.7548], ["O", 0.8148, 0.3309, 0.7588], ["Si", 0.5678, 0.0689, 0.7111], ["O", 0.3885, 0.7217, 0.8019], ["O", 0.0602, 0.8238, 0.8116], ["O", 0.3149, 0.1728, 0.9673], ["Ta", 0.8322, 0.337, 0.9464], ["O", 0.3198, 0.2253, 0.7421], ["O", 0.2058, 0.8318, 0.9636], ["O", 0.5941, 0.5787, 0.8686], ["O", 0.6125, 0.9597, 0.8252], ["N", 0.9856, 0.6999, 0.7598], ["Si", 0.7143, 0.5433, 0.8829], ["O", 0.5851, 0.6615, 0.7148], ["Si", 0.2728, 0.2169, 0.8435], ["O", 0.9964, 0.9508, 0.6223], ["Si", 0.5219, 0.7589, 0.7291], ["N", 0.987, 0.4848, 0.9635], ["N", 0.6721, 0.3605, 0.963], ["O", 0.7402, 0.7678, 0.6688], ["O", 0.0279, 0.033, 0.9654], ["O", 0.724, 0.521, 0.6642], ["Si", 0.3986, 0.8196, 0.6413], ["O", 0.8618, 0.3485, 0.9066], ["O", 0.1044, 0.5013, 0.742], ["O", 0.196, 0.1861, 0.921], ["O", 0.1616, 0.8213, 0.7124], ["Ta", 0.5677, 0.4681, 0.8062], ["O", 0.6733, 0.4915, 0.9157], ["Si", 0.2396, 0.9571, 0.8105], ["O", 0.0073, 0.9582, 0.8978], ["Ta", 0.9977, 0.3539, 0.7669], ["O", 0.3667, 0.6657, 0.9668], ["N", 0.7454, 0.2066, 0.7058], ["O", 0.679, 0.8477, 0.6202], ["O", 0.0723, 0.9849, 0.7371], ["Ta", 0.529, 0.7299, 0.9409], ["O", 0.4375, 0.348, 0.8347], ["O", 0.3112, 0.019, 0.7775], ["Si", 0.1755, 0.1792, 0.9546], ["Ta", 0.3536, 0.1201, 0.6626], ["Si", 0.0296, 0.2979, 0.835], ["O", 0.6551, 0.3363, 0.6209], ["O", 0.9973, 0.4741, 0.6199], ["Ta", 0.7224, 0.6226, 0.6981], ["O", 0.4761, 0.9671, 0.6215], ["O", 0.8145, 0.6517, 0.9641], ["N", 0.5283, 0.5424, 0.9599], ["N", 0.5389, 0.1616, 0.7378], ["O", 0.8517, 0.1869, 0.6186], ["O", 0.1726, 0.2941, 0.845], ["O", 0.8552, 0.7032, 0.8829], ["O", 0.2095, 0.3817, 0.7082], ["O", 0.2754, 0.9807, 0.9173], ["Si", 0.6791, 0.8623, 0.6548], ["O", 0.0591, 0.3878, 0.8048], ["Si", 0.7469, 0.0302, 0.8473], ["O", 0.2693, 0.1378, 0.8732], ["O", 0.3262, 0.6801, 0.6203], ["Si", 0.7107, 0.3097, 0.7308], ["Si", 0.4343, 0.8376, 0.8294], ["O", 0.8512, 0.6702, 0.6182], ["Si", 0.6034, 0.4258, 0.6414], ["N", 0.3313, 0.9094, 0.8313], ["Si", 0.9902, 0.3274, 0.633], ["Si", 0.2037, 0.5279, 0.7132], ["Si", 0.6016, 0.7201, 0.8513], ["Si", 0.6678, 0.5127, 0.9499], ["O", 0.1365, 0.3283, 0.6212], ["O", 0.5749, 0.7788, 0.7618], ["O", 0.7004, 0.7859, 0.9155], ["Si", 0.8362, 0.8434, 0.8912], ["O", 0.741, 0.4205, 0.8666], ["O", 0.7889, 0.5679, 0.8045], ["O", 0.1706, 0.3197, 0.9665], ["O", 0.7567, 0.0279, 0.6656], ["O", 0.8984, 0.1333, 0.8299], ["O", 0.1411, 0.8172, 0.617], ["Si", 0.8211, 0.3237, 0.8733], ["Si", 0.4153, 0.1704, 0.7606], ["O", 0.5074, 0.7993, 0.6619], ["O", 0.3516, 0.6654, 0.7234], ["Si", 0.0366, 0.8183, 0.7339], ["O", 0.4777, 0.0161, 0.9639], ["N", 0.7534, 0.8846, 0.8632], ["Si", 0.1445, 0.7416, 0.6823], ["O", 0.8233, 0.1759, 0.9653], ["O", 0.5278, 0.4956, 0.6214], ["O", 0.9634, 0.3071, 0.6665], ["O", 0.9729, 0.3808, 0.8559], ["O", 0.4723, 0.0671, 0.6832], ["Si", 0.9965, 0.8007, 0.6326], ["O", 0.4751, 0.3167, 0.6637], ["Si", 0.5037, 0.6791, 0.7901], ["O", 0.7282, 0.1493, 0.8673], ["O", 0.4516, 0.5092, 0.7802], ["O", 0.1349, 0.586, 0.6881], ["Si", 0.9402, 0.6985, 0.7923]]}, "definitions": "The barrier for holes is the channel's valence edge less the insulator's, and that for electrons is the insulator's conduction edge less the channel's. By our own rule, the glass's valence edge passes over one filled level for every 20 anions, which in oxides usually puts it 0.2 to 0.7 eV under the highest, and with nitrogen can put it further. Its conduction edge passes over up to as many empty levels that are spread over fewer than ten atoms.", "run_times": ["r²SCAN and HSE06 on the channel's crystal (8 atoms): 8 s on 16 vCPUs (Intel Xeon).", "melt, quench and vibrations of the glass with PET-MAD, 6 runs (120 atoms): 2,368 to 2,620 s each on 4 vCPUs (AMD EPYC).", "r²SCAN relaxation of the glass in the DFT code, 6 runs (120 atoms): 159 to 442 s each on 16 vCPUs (AMD EPYC, Intel Xeon).", "levels of the glass in the DFT code, once with HSE06 and twice with dielectric-dependent PBE0, 6 runs (120 atoms): 275 to 693 s each on 16 vCPUs (AMD EPYC, Intel Xeon).", "melt and quench of the insulator on the channel with PET-MAD, 10 runs (284 atoms): 1,143 to 1,599 s each on 16 vCPUs (AMD EPYC).", "r²SCAN relaxation of the stack in the DFT code, 10 runs (380 atoms): 215 to 979 s each on 16 vCPUs (Intel Xeon)."]}